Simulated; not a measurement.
{"formula": "Tl2Mn2TiS6", "space_group": "C2/m", "property": "relaxed structure and formation energy", "method": {"name": "r²SCAN", "program": "our DFT code", "known_error": "On magnetic metals in our tests, it missed measured formation enthalpies by 0.08 eV per atom and volumes by 2% on average. Its competing phases and elements may have used any of our builds. Put on one zero, their energies agreed within 0.13 meV per atom in nine of ten, but about one magnetic run in fifty ended in another state."}, "notes": ["A learned potential took the relaxation's first steps, and DFT finished it. No distortion of lower symmetry was looked for, except any that an order of spins or orbitals brings, so the crystal may be unstable against one.", "The values with spin–orbit coupling rest on a further run, with no atom moved and the spins started along c. All the others leave it out. In our tests on six compounds, our DFT code and VASP differed by 0.01 eV per atom on average in the coupling's effect on the formation energy.", "The hull is built from a list of measured and predicted phases of these elements, in the same method. Most of those were relaxed by a learned potential and then loosely by DFT, which in a few left the potential's cell as it was.", "In our tests the cohesive energies of 22 transition metals missed by 0.4 eV per atom on average, and a compound carries its elements' errors in proportion.", "Without spin–orbit coupling, which lowers free atoms of Tl, Pb, Bi and Po, the cohesive energy is too high.", "The states at the Fermi level are averaged over about 0.1 eV.", "A label such as S1 counts that element's sites, in the structure's order.", "Our list of phases has no other structure of this formula, so none was compared.", "Without a U, r²SCAN can turn an insulating sulfide or selenide with moments into a metal, as r²SCAN did GaV₄S₈ in our tests, though most such metals had no gap in HSE06 either.", "r²SCAN can give a metal moments that are too large, or that the real one lacks, and can choose the wrong order."], "values": {"formation_energy_eV_per_atom": -0.936, "energy_above_hull_meV_per_atom": 35, "cohesive_energy_eV_per_atom": 3.94, "band_gap_eV": 0.0, "states_at_fermi_level_per_eV_per_atom": 0.44, "unenhanced_sommerfeld_coefficient_mJ_per_K2_per_mol_of_atoms": 1.04, "density_g_per_cm3": 5.14, "volume_Å3_per_atom": 22.29, "magnetic_order": "ferromagnetic", "kind_of_order_is_decided_in_this_method": true, "net_moment_μB_per_formula_unit": 8.0, "formation_energy_with_spin_orbit_eV_per_atom": -0.91, "band_gap_with_spin_orbit_eV": 0.0, "states_at_fermi_level_with_spin_orbit_per_eV_per_atom": 0.43, "dimensions_of_bonding": 3, "is_polar": false, "nearest_neighbours_Å": {"Mn–S": 2.44, "Ti–S": 2.44, "Tl–S": 3.14}, "neighbours": {"Tl": "6 S (2 at 3.14, 2 at 3.15 and 2 at 3.18 Å) and 3 Tl (1 at 3.54 and 2 at 3.56 Å)", "Mn": "6 S (2 at 2.44, 2 at 2.46 and 2 at 2.47 Å) [MnS₆ octahedron, angles 87 to 93°]", "Ti": "6 S (4 at 2.44 and 2 at 2.45 Å) [TiS₆ octahedron]", "S1": "1 Ti at 2.45 Å, 2 Mn at 2.47 Å and 2 Tl at 3.15 Å", "S2": "1 Ti at 2.44 Å, 2 Mn at 2.44 and 2.46 Å and 2 Tl at 3.14 and 3.18 Å"}, "shortest_distances_of_other_pairs_Å": {"Mn–Mn": 3.54, "Mn–Ti": 3.54}, "lowest_mixture_of_other_formulas": [{"formula": "Tl4TiS4", "space_group": "P2_1/c", "share_of_atoms": 0.382, "formation_energy_eV_per_atom": -0.853, "structure_is_from": "the Materials Project"}, {"formula": "MnS2", "space_group": "P-3m1", "share_of_atoms": 0.291, "formation_energy_eV_per_atom": -0.782, "structure_is_by_analogy": true}, {"formula": "MnS", "space_group": "F-43m", "share_of_atoms": 0.17, "formation_energy_eV_per_atom": -1.12, "structure_is_from": "the Materials Project"}, {"formula": "TlTi4S8", "space_group": "R-3m", "share_of_atoms": 0.158, "formation_energy_eV_per_atom": -1.444, "structure_is_from": "Alexandria"}], "energy_above_that_mixture_meV_per_atom": 35}, "structure": {"cell": {"a": 6.145, "b": 10.658, "c": 7.75, "beta": 104.91}, "sites": [["Tl", "4g", 0, 0.1659, 0], ["Mn", "4h", 0, 0.3323, 0.5], ["Ti", "2c", 0, 0, 0.5], ["S", "4i", 0.2735, 0, 0.3198], ["S", "8j", 0.2263, 0.165, 0.6797]], "relaxed_in": "r²SCAN", "before_relaxation": {"source": "a calculated one from the Alexandria database", "space_group": "C2/m", "cell": {"a": 5.923, "b": 10.25, "c": 8.038, "beta": 103.85}, "sites": [["Tl", "4g", 0, 0.1649, 0], ["Mn", "4h", 0, 0.3323, 0.5], ["Ti", "2c", 0, 0, 0.5], ["S", "4i", 0.2887, 0, 0.3266], ["S", "8j", 0.2286, 0.1724, 0.675]]}}, "notes_on_the_results": {"notes": ["Through its 6 S, Tl shares edges with 3 Tl, 4 Mn and 2 Ti, and corners with 4 Mn and 2 Ti. Through its 6 S, Mn shares edges with 4 Tl, 3 Mn and 3 Ti, and corners with 4 Tl. Through its 6 S, Ti shares edges with 4 Tl and 6 Mn, and corners with 4 Tl.", "The formation energy is relative to hcp Tl, antiferromagnetic δ-Mn (lower in r²SCAN than its usual form), ω-Ti (lower in r²SCAN than its usual form) and orthorhombic S₈.", "The MnS in the mixture lies 45 meV per atom below its usual form, which is in space group Fm-3m (COD 9008675)."]}, "run_times": {"relaxation_and_ground_state": ["The learned potential PET-OMat, first guess at the structure, which DFT may not use (11 atoms): 11 s on 4 vCPUs (AMD EPYC).", "Our DFT code, r²SCAN single point (11 atoms, 45 k-points, spin-polarised): 21 s on 4 vCPUs (Intel Xeon).", "Our DFT code, r²SCAN single point, 15 runs (spin-polarised): from 9 s (11 atoms, 144 k-points, light settings) to 52 s (44 atoms, 36 k-points, light settings) on 16 vCPUs (Intel Xeon), summing to 4.3 min.", "Our DFT code, r²SCAN relaxation, 5 runs (spin-polarised): from 25 s (11 atoms, 180 k-points, 8 steps) to 93 s (22 atoms, 90 k-points, 8 steps) on 16 vCPUs (Intel Xeon), summing to 4.4 min.", "Our DFT code, r²SCAN single point with band energies, 3 runs (11 atoms, 384 k-points, spin-polarised): from 21 s (bands at 27 k-points) to 33 s (bands at 300 k-points) on 16 vCPUs (Intel Xeon), summing to 77 s.", "Our DFT code, r²SCAN single point with density of states (11 atoms, 80 k-points, 640-point k-mesh for the density of states, spin-polarised): 25 s on 16 vCPUs (Intel Xeon).", "Our DFT code, r²SCAN+SOC single point with density of states (11 atoms, 80 k-points, 640-point k-mesh for the density of states): 2.6 min on 16 vCPUs (Intel Xeon).", "Together these used 3.5 vCPU-hours."]}}